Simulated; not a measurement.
{"formula": "Sc6MnNi5", "space_group": "Pmma", "property": "Bader charges", "method": {"name": "r²SCAN, with Bader's analysis of the density", "program": "our DFT code", "known_error": "In our tests on over 100 crystals, our DFT code's and VASP's mean charges of an element differed by 0.01 e in the median, and by about 0.3 e at most, in perchlorates, where our DFT code's match a calculation with all the electrons."}, "notes": ["Sites are numbered by element in the order of the structure's list, and are given only where an element's atoms differ by 0.05 e or more.", "A Bader charge is not an oxidation state: in a salt it's usually smaller, and in an alloy it also counts how the atoms share the space.", "Our own script averages the atoms' charges, and gives any maximum of the density on a bond between two like atoms of a non-metal or metalloid to those atoms.", "Electrons between the atoms, as in an electride, count as an atom's unless the density has a maximum there.", "The remaining notes are on the crystal's structure and ground state.", "r²SCAN can give a metal moments that are too large, or that the real one lacks, and can choose the wrong order."], "structure": {"cell": {"a": 4.493, "b": 6.384, "c": 13.58}, "sites": [["Sc", "4k", 0.25, 0.2532, 0.0775], ["Sc", "4k", 0.25, 0.256, 0.421], ["Sc", "4k", 0.25, 0.2642, 0.7482], ["Mn", "2e", 0.25, 0, 0.2472], ["Ni", "2e", 0.25, 0, 0.5877], ["Ni", "2e", 0.25, 0, 0.8959], ["Ni", "2f", 0.25, 0.5, 0.2479], ["Ni", "2f", 0.25, 0.5, 0.5802], ["Ni", "2f", 0.25, 0.5, 0.9154]], "relaxed_in": "r²SCAN", "starting_structure": "a calculated one from the Alexandria database"}, "values": {"mean_charges_e": {"Sc": 1.46, "Mn": -0.77, "Ni": -1.59}, "charges_of_unlike_sites_e": {"Ni1": -1.6, "Ni2": -1.68, "Ni3": -1.62, "Ni4": -1.54, "Ni5": -1.53}, "mean_basin_volumes_Å3": {"Sc": 11.2, "Mn": 20.3, "Ni": 21.5}}, "ground_state": {"method": "r²SCAN", "program": "our DFT code", "energy_above_hull_meV_per_atom": 40, "magnetic_order": "antiferromagnetic"}, "notes_on_the_results": {"notes": ["The remaining notes are on the crystal's structure and ground state.", "The crystal's relaxation began in space group Cmmm with 12 atoms in the primitive cell, and didn't keep that symmetry.", "Against the structure on which the magnetic orders were first compared, the lowest one's relaxation shifts atoms by up to 0.16 Å."]}, "run_times": {"this_property": ["Our DFT code, r²SCAN single point with Bader charges (48 atoms, 120 k-points, spin-polarised): 13 min on 16 vCPUs (Intel Xeon)."]}}